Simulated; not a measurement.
{"formula": "Hf3NiIr2Zn2Al", "space_group": "Amm2", "property": "Mössbauer parameters", "of": {"nucleus": "193Ir"}, "method": {"name": "r²SCAN", "program": "dft", "known_error": "These runs use's own PAW data, which differ from the ground state's."}, "notes": ["Spin–orbit coupling is left out, which can move the gradients at and beside Hf and Ir. In our tests it moved some heavy elements' by next to nothing, and Bi's in Bi₂Se₃ by over half."], "values": {"sites": {"Ir": {"isomer_shift_mm_per_s": 1.81, "quadrupole_splitting_mm_per_s": 4.88, "Vzz_1e21_V_per_m2": 31.6, "asymmetry": 0.1, "Vzz_axis": "along a"}}}, "structure": {"cell": {"a": 3.246, "b": 12.523, "c": 7.176}, "sites": [["Hf", "2a", 0, 0, 0], ["Hf", "4d", 0, 0.2011, 0.4176], ["Ni", "2a", 0, 0, 0.6077], ["Ir", "4e", 0.5, 0.1633, 0.1168], ["Zn", "4e", 0.5, 0.1291, 0.7388], ["Al", "2b", 0.5, 0, 0.3609]], "relaxed_in": "r²SCAN", "starting_structure": "a calculated one from the Open Quantum Materials Database"}, "ground_state": {"method": "r²SCAN", "program": "dft", "energy_above_hull_meV_per_atom": 38, "magnetic_order": "none"}, "notes_on_the_results": {"notes": ["The parameters are for atoms at rest. Velocities are for the γ ray of 73 keV. The splitting has the sign of eQVzz, for the ground level's tabulated quadrupole moment Q of +751 mb (Stone, IAEA, INDC(NDS)-0833, 2021).", "By Löwdin's projections in the DFT code, Ir's d orbitals hold 8.05 electrons, and dxy + dx²−y² − (dxz + dyz)/2 − dz² is +0.07, with z along the axis of Vzz. These counts move charge from anions to cations, so they compare only between sites with like neighbours, and to about 0.03 electron. A positive imbalance makes Vzz more positive, but uneven p orbitals, which aren't counted, often outweigh it.", "The isomer shift is against Ir metal, from the density at the nucleus by a straight line that is fitted to the measured shifts of 7 sites. So few sites make the known error itself unsure, and five of them are complex ions, which we calculated in salts of our own choice."]}, "run_times": {"this_property": ["r²SCAN single point with electric field gradients (9 atoms, 2,688 k-points): 68 s on 16 vCPUs (Intel Xeon).", "r²SCAN single point with electric field gradients on a coarser k-mesh as a check (9 atoms, 1,344 k-points): 2.4 min on 4 vCPUs (Intel Xeon).", "r²SCAN single point (9 atoms, 600 k-points): 76 s on 4 vCPUs (AMD EPYC).", "Together these used 33 vCPU-minutes."]}}